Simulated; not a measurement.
{"formula": "K5HF4", "space_group": "R-3m", "property": "orbital make-up of the electronic states", "method": {"name": "r²SCAN, with Löwdin's projections of the states", "program": "our DFT code", "known_error": "In our tests on 61 crystals, our DFT code and VASP agreed within 0.05 eV on a centre and 1 point on a share nine times in ten, but another choice of orbitals often changes a share by 10 to 60% of itself, and typically moves a centre by 0.1 eV, or by 0.3 for an early metal's d and 0.7 for a metal's p."}, "notes": ["Our DFT code projects the states on free atoms' orbitals, made orthogonal by Löwdin's method, and our own script averages over energy, so counts and shares are approximate.", "A shell's centre is the mean energy of the middle 80% of its filled states, over all its element's atoms, and its marks are the means around their 10% and 90% points. Its count includes its share of the bonds, so a formally empty shell has one too.", "What a shell has below the lowest energy that is counted, as in the 2s bands of N, O and F, is left out, so its count can be short.", "Energies are from the valence-band top, and states are counted down to −12 eV, or −17 for K 3p. A shell may have gaps between its marks, so its centre is a mean and needn't be a level. Weight in a distant band can pull a mark far out, and the centre too.", "The shares of the highest filled and the lowest empty state are means over any states that are degenerate with them. Those within 0.3 eV can differ, since a flatter band nearby can outweigh that state.", "The remaining notes are on the crystal's structure and ground state.", "The gap in r²SCAN is typically 20 to 30% too narrow, by our tests."], "caution": "Some of these results are doubtful; see the notes after them.", "structure": {"cell": {"a": 3.799, "c": 46.507}, "sites": [["K", "3a", 0, 0, 0], ["K", "6c", 0, 0, 0.2026], ["K", "6c", 0, 0, 0.3986], ["H", "3b", 0, 0, 0.5], ["F", "6c", 0, 0, 0.098], ["F", "6c", 0, 0, 0.3007]], "relaxed_in": "r²SCAN", "starting_structure": "a calculated one from the Open Quantum Materials Database"}, "values": {"filled_shells": {"K 3p": {"electrons_per_atom": 6.0, "centre_eV": -12.71, "lower_mark_eV": -12.9, "upper_mark_eV": -12.6}, "H 1s": {"electrons_per_atom": 1.6, "centre_eV": -0.29, "lower_mark_eV": -0.8, "upper_mark_eV": -0.1}, "F 2p": {"electrons_per_atom": 5.8, "centre_eV": -3.3, "lower_mark_eV": -3.6, "upper_mark_eV": -3.1}}, "shares_within_0.3_eV_of_the_valence_band_top_percent": {"H 1s": 89, "the rest": 11}, "shares_within_0.3_eV_of_the_conduction_band_bottom_percent": {"F 2p": 1, "the rest": 99}, "shares_of_the_highest_filled_state_percent": {"H 1s": 94, "the rest": 6}, "shares_of_the_lowest_empty_state_percent": {"the rest": 100}}, "ground_state": {"method": "r²SCAN", "program": "our DFT code", "energy_above_hull_meV_per_atom": 3, "magnetic_order": "none"}, "notes_on_the_results": {"notes": ["The highest energy at which K 3p holds most of the states is −12.53 eV, and the next band begins 8.75 eV above that.", "The rest of the states lies in shells that aren't named, such as most elements' outer s, or in no orbital, as between the atoms. At the conduction-band bottom it is so large that the named shells are a poor description. Most metals' empty p shells aren't projected on, so their neighbours' counts and shares take in part of that weight."]}, "run_times": {"this_property": ["Our DFT code, r²SCAN single point with density of states (10 atoms, 8×8×8 k-mesh, 17×17×17 k-mesh for the density of states): 16 s on 16 vCPUs (AMD EPYC)."]}}